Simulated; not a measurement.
{"formula": "Nd(OH)2Cl", "space_group": "P2_1/m", "property": "effective masses", "method": {"name": "r²SCAN without spin–orbit coupling or phonons, as the bare bands' conductivity masses, averaged over each edge's carriers at 300 K", "program": "Our DFT code and BoltzTraP2 26.3.1", "known_error": "We have no test with 4f electrons in the core, and in our tests against HSE06 with spin–orbit coupling, r²SCAN's mean masses were 8% off for the electrons of 12 semiconductors and 13% off for the holes of nine, which were mostly too light."}, "notes": ["A carrier's mass is the harmonic mean over directions.", "The distance to the next band is the least at one k-point, among the states within 0.1 eV of the edge.", "Real 4f levels, which are left out, can lie within the gap, and then take the place of a band edge.", "The remaining notes are on the crystal's structure and ground state.", "Nd is calculated as trivalent, with its 4f electrons held in the core, so their moment and levels are left out. Its PAW file is pslibrary's, regenerated with an added f projector that was set by agreement with VASP.", "The gap in r²SCAN is usually too narrow, but the 4f levels that are left out, above all Pr's and Tb's, can really lie inside a wide gap, and make the real one narrower still."], "structure": {"cell": {"a": 6.226, "b": 3.889, "c": 6.863, "beta": 113.37}, "sites": [["Nd", "2e", 0.188, 0.25, 0.3655], ["O", "2e", 0.0754, 0.25, 0.6654], ["O", "2e", 0.6008, 0.25, 0.419], ["H", "2e", 0.202, 0.25, 0.8041], ["H", "2e", 0.6128, 0.25, 0.2831], ["Cl", "2e", 0.747, 0.25, 0.9412]], "relaxed_in": "r²SCAN", "starting_structure": "a measured one from the Crystallography Open Database"}, "values": {"electron_mass_mₑ": 0.96, "electron_masses_by_direction_mₑ": {"at 2° from [101]": 0.67, "along b": 1.1, "at 8° from [10−1]": 1.4}, "electron_density_of_states_mass_mₑ": 0.97, "effective_density_of_conduction_states_at_300_K_per_cm3": 2.4e+19, "conduction_bottom_at": "Γ", "distance_to_the_next_conduction_band_eV": 0.65, "hole_mass_mₑ": 1.7, "hole_masses_by_direction_mₑ": {"along b": 1.2, "at 19° from the normal to the ab plane": 1.9, "at 19° from a": 2.6}, "hole_density_of_states_mass_mₑ": 1.8, "effective_density_of_valence_states_at_300_K_per_cm3": 6.2e+19, "valence_top_at": "Γ", "distance_to_the_next_valence_band_eV": 0.05}, "ground_state": {"method": "r²SCAN", "program": "our DFT code", "energy_above_hull_meV_per_atom": 0, "magnetic_order_without_4f_moments": "none"}, "notes_on_the_results": {"notes": ["The remaining notes are on the crystal's structure and ground state.", "An estimate puts this formula's other structure higher. It rests on a stored DFT result in VASP's r²SCAN, shifted by a fit to the scale of our DFT code's r²SCAN. Only the shift depends on a structure that a learned potential relaxed."]}, "run_times": {"this_property": ["Our DFT code, r²SCAN single point with band energies, 5 runs (12 atoms, 60 k-points): from 6 s (bands at 110 k-points) to 11 s (bands at 284 k-points) on 16 vCPUs (AMD EPYC), summing to 38 s.", "BoltzTraP2, band interpolation and Boltzmann transport (12 atoms, 4 bands, 627 irreducible k-points): 9 s on 4 vCPUs (Intel Xeon).", "Together these used 11 vCPU-minutes."]}}